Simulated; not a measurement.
{"formula": "CsBePO4", "space_group": "Pnma", "property": "Seebeck coefficient against doping and temperature", "of": {"carriers": "electrons"}, "method": {"name": "Boltzmann equation at a constant relaxation time, on r²SCAN's bands with spin–orbit coupling", "program": "The DFT code and BoltzTraP2 26.3.1", "known_error": "In our only tests with gaps over 1 eV in r²SCAN, on three oxides and TiCoSb, whose gaps reach 2.2 eV, it fell short of all 14 measured coefficients, typically by a third. Our checks add no k-points between the lines that a note describes, so a value can occasionally be off by several times what they show, above all where many bands cross near an edge, as in a supercell."}, "notes": ["Each mass is that of one parabolic band with as many electrons and the same conductivity or Seebeck coefficient.", "The values without an axis are for grains of all orientations side by side.", "While one sign of carrier conducts, the coefficient depends on how the relaxation time changes with energy, and not on its length. The second set of values has scattering in proportion to the density of states, which in doped crystals missed measurements by more, nearly always falling short, and sometimes had the wrong sign.", "The highest power factor is sought among the dopings of 10¹⁷ to 10²¹ per cm³ that give the coefficient the carriers' own sign, and leave the Fermi level within 0.5 eV of the gap.", "Doping only moves the Fermi level in the static crystal's bands, which is crude at 10²¹ per cm³. Phonon drag and polarons are left out, and whether the crystal can be so doped or so heated isn't calculated.", "The remaining notes are on the crystal's structure and ground state.", "The gap in r²SCAN is typically 20 to 30% too narrow, by our tests."], "caution": "Some of these results are doubtful; see the notes after them.", "structure": {"cell": {"a": 8.682, "b": 5.152, "c": 8.885}, "sites": [["Cs", "4c", 0.0069, 0.25, 0.1992], ["Be", "4c", 0.3243, 0.25, 0.911], ["P", "4c", 0.1841, 0.25, 0.583], ["O", "4c", 0.0093, 0.25, 0.5972], ["O", "4c", 0.2572, 0.25, 0.7394], ["O", "8d", 0.2394, 0.0077, 0.4973]], "relaxed_in": "r²SCAN", "starting_structure": "a measured one from the Crystallography Open Database"}, "values": {"net_doping_per_cm3": [1e+18, 1e+19, 1e+20, 1e+21], "seebeck_coefficient_microvolt_per_K": {"300 K": [-403, -212, -69, null], "600 K": [-494, -298, -125, null], "900 K": [-549, -352, -170, null]}, "seebeck_coefficient_with_scattering_by_density_of_states_microvolt_per_K": {"300 K": [-356, -170, -42, null], "600 K": [-443, -249, -83, null], "900 K": [-493, -297, -116, null]}, "seebeck_coefficient_by_axis_microvolt_per_K": {"a": {"300 K": [-400, -210, -66, null], "600 K": [-490, -294, -121, null], "900 K": [-545, -348, -166, null]}, "b": {"300 K": [-404, -213, -70, null], "600 K": [-496, -300, -127, null], "900 K": [-552, -355, -172, null]}, "c": {"300 K": [-403, -213, -69, null], "600 K": [-495, -300, -126, null], "900 K": [-550, -353, -169, null]}}, "conductivity_over_relaxation_time_1e18_per_ohm_m_s": {"300 K": [0.056, 0.56, 5.2, null], "600 K": [0.053, 0.53, 5.0, null], "900 K": [0.051, 0.5, 4.8, null]}, "conductivity_over_relaxation_time_by_axis_1e18_per_ohm_m_s": {"a": {"300 K": [0.047, 0.46, 4.2, null], "600 K": [0.043, 0.43, 4.0, null], "900 K": [0.04, 0.4, 3.7, null]}, "b": {"300 K": [0.059, 0.59, 5.6, null], "600 K": [0.057, 0.57, 5.5, null], "900 K": [0.055, 0.54, 5.2, null]}, "c": {"300 K": [0.062, 0.62, 5.8, null], "600 K": [0.06, 0.59, 5.7, null], "900 K": [0.057, 0.56, 5.4, null]}}, "fermi_level_above_the_conduction_band_bottom_eV": {"300 K": [-0.06, 0.01, 0.15, null], "600 K": [-0.17, -0.04, 0.13, null], "900 K": [-0.3, -0.12, 0.1, null]}, "conductivity_mass_in_electron_masses": {"300 K": [0.5, 0.51, 0.54, null], "600 K": [0.53, 0.53, 0.56, null], "900 K": [0.56, 0.56, 0.59, null]}, "seebeck_mass_in_electron_masses": {"300 K": [0.49, 0.49, 0.51, null], "600 K": [0.5, 0.5, 0.51, null], "900 K": [0.51, 0.51, 0.53, null]}, "highest_power_factor_over_relaxation_time_1e10_W_per_m_K2_s": {"300 K": 2.9, "600 K": 7.9, "900 K": 14}, "doping_at_that_power_factor_per_cm3": {"300 K": 3e+19, "600 K": 8e+19, "900 K": 2e+20}, "seebeck_coefficient_at_that_power_factor_microvolt_per_K": {"300 K": -134, "600 K": -137, "900 K": -132}, "gap_of_these_bands_eV": 6.07}, "ground_state": {"method": "r²SCAN", "program": "dft", "energy_above_hull_meV_per_atom": 0, "magnetic_order": "none"}, "notes_on_the_results": {"notes": ["The bands have a gap of 6.07 eV, against a gap of 6.06 eV without spin–orbit coupling.", "Within 0.3 eV of their bottom, the conduction bands have minima at Γ (one valley).", "The sums count the calculated bands' states within 1.2 eV of the band edges, with BoltzTraP2's limit on the Fermi function's argument (fd._FD_XMAX) set to 60. For the second set, our script finds the mean squared velocity at each energy in bins of 0.005 meV, on up to eight randomly shifted k-meshes.", "BoltzTraP2 interpolated the bands from 260 k-points that symmetry leaves distinct, and misses further points near the edges by about 1 meV. The crystal's lattice planes lie up to 8.9 Å apart, so each k-point near a band edge was put on a line of 12 across the zone, at right angles to those planes. As a check, the sums were repeated with lines of half as many, and with a Fourier series that is smoother from one line to the next, each time with other random shifts. That changes the given tables of Seebeck coefficients and conductivities by 3% or less, with a coefficient's size taken as at least 86 μV/K and at most 500.", "A null Seebeck coefficient at one doping is where the Fermi level would lie over 0.5 eV beyond the gap, which wasn't calculated."]}, "run_times": {"this_property": ["r²SCAN+SOC single point with band energies, 3 runs (28 atoms, 24 k-points): from 41 s (bands at 24 k-points) to 62 s (bands at 74 k-points) on 16 vCPUs (Intel Xeon), summing to 2.4 min.", "r²SCAN+SOC single point with band energies (28 atoms, 24 k-points, bands at 163 k-points): 3.7 min on 16 vCPUs (Intel Xeon).", "BoltzTraP2, band interpolation and Boltzmann transport, 3 runs (28 atoms, 17 bands): from 19 s (182 irreducible k-points) to 20 s (260 irreducible k-points) on 4 vCPUs (AMD EPYC), summing to 59 s.", "BoltzTraP2, band interpolation and search for valleys (28 atoms, 17 bands, 103 irreducible k-points): 2 s on 4 vCPUs (AMD EPYC).", "Together these used 1.7 vCPU-hours."]}}